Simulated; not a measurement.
{"formula": "MgPd4Sn5", "space_group": "C2/m", "property": "relaxed structure and formation energy", "method": {"name": "r²SCAN", "program": "dft", "known_error": "On alloys and other crystals with few anions or none in our tests, it missed measured formation enthalpies by 0.05 eV per atom and volumes by 1.5% on average. Its competing phases and elements may have used any of our builds. Put on one zero, their energies agreed within 0.13 meV per atom in nine of ten, but about one magnetic run in fifty ended in another state."}, "notes": ["A learned potential took the relaxation's first steps, and DFT finished it. No distortion of lower symmetry was looked for, except any that an order of spins or orbitals brings, so the crystal may be unstable against one.", "The values with spin–orbit coupling rest on a further run, with no atom moved. All the others leave it out.", "The hull is built from a list of measured and predicted phases of these elements, in the same method. Most of those were relaxed by a learned potential and then loosely by DFT, which in a few left the potential's cell as it was.", "In our tests the cohesive energies of 22 transition metals missed by 0.4 eV per atom on average, and a compound carries its elements' errors in proportion.", "The states at the Fermi level are averaged over about 0.1 eV.", "A label such as Pd1 counts that element's sites, in the structure's order.", "The formation energy is relative to hcp Mg, fcc Pd (ferromagnetic in r²SCAN, unlike the real metal; the moments lower that metal by about 10 meV per Pd atom) and grey Sn.", "Our list of phases has no other structure of this formula, so none was compared.", "r²SCAN puts grey tin, the reference for Sn, about 0.1 eV per atom too far below white tin, the metal (against the real difference in Mehl et al., arXiv:2010.07168). So a metal's formation energy can be about 0.1 eV too high for each Sn atom, as our fit to measured intermetallics also finds, with a wide scatter. That changes its energy above the hull only where elemental Sn is a competing phase."], "values": {"formation_energy_eV_per_atom": -0.415, "energy_above_hull_meV_per_atom": 64, "cohesive_energy_eV_per_atom": 3.86, "band_gap_eV": 0.0, "states_at_fermi_level_per_eV_per_atom": 0.35, "unenhanced_sommerfeld_coefficient_mJ_per_K2_per_mol_of_atoms": 0.83, "density_g_per_cm3": 8.47, "volume_Å3_per_atom": 20.45, "magnetic_order": "none", "formation_energy_with_spin_orbit_eV_per_atom": -0.408, "band_gap_with_spin_orbit_eV": 0.0, "states_at_fermi_level_with_spin_orbit_per_eV_per_atom": 0.35, "dimensions_of_bonding": 3, "is_polar": false, "nearest_neighbours_Å": {"Pd–Sn": 2.74, "Mg–Pd": 2.75}, "neighbours": {"Mg": "6 Pd (4 at 2.75 and 2 at 2.79 Å) and 6 Sn (4 at 3.20 and 2 at 3.33 Å)", "Pd1": "7 Sn at 2.74 to 2.88 Å, 1 Mg at 2.79 Å and 2 Pd at 3.16 Å", "Pd2": "2 Mg at 2.75 Å, 6 Sn at 2.76 to 2.97 Å and 3 Pd (1 at 3.13 and 2 at 3.16 Å)", "Sn1": "6 Pd (2 at 2.76 and 4 at 2.86 Å), 4 Sn at 3.21 Å and 2 Mg at 3.33 Å", "Sn2": "5 Pd at 2.80 to 2.97 Å and 6 Sn at 3.17 to 3.48 Å", "Sn3": "5 Pd (1 at 2.74, 2 at 2.76 and 2 at 2.82 Å), 4 Sn (1 at 3.19, 2 at 3.20 and 1 at 3.48 Å) and 2 Mg at 3.20 Å"}, "lowest_mixture_of_other_formulas": [{"formula": "MgPd2Sn2", "space_group": "Pmmn", "share_of_atoms": 0.5, "formation_energy_eV_per_atom": -0.554, "structure_is_from": "Alexandria"}, {"formula": "PdSn2", "space_group": "Fm-3m", "share_of_atoms": 0.3, "formation_energy_eV_per_atom": -0.338, "structure_is_by_analogy": true}, {"formula": "PdSn", "space_group": "Pnma", "share_of_atoms": 0.2, "formation_energy_eV_per_atom": -0.503, "structure_is_from": "the Materials Project"}], "energy_above_that_mixture_meV_per_atom": 64}, "structure": {"cell": {"a": 13.605, "b": 4.513, "c": 6.665, "beta": 91.83}, "sites": [["Mg", "2a", 0, 0, 0], ["Pd", "4i", 0.1627, 0, 0.7568], ["Pd", "4i", 0.4995, 0, 0.2351], ["Sn", "2c", 0, 0, 0.5], ["Sn", "4i", 0.332, 0, 0.5109], ["Sn", "4i", 0.3329, 0, 0.9888]], "relaxed_in": "r²SCAN", "before_relaxation": {"source": "a calculated one from the Alexandria database", "space_group": "C2/m", "cell": {"a": 13.751, "b": 4.558, "c": 6.712, "beta": 91.86}, "sites": [["Mg", "2a", 0, 0, 0], ["Pd", "4i", 0.1611, 0, 0.7577], ["Pd", "4i", 0.4994, 0, 0.2376], ["Sn", "2c", 0, 0, 0.5], ["Sn", "4i", 0.331, 0, 0.511], ["Sn", "4i", 0.3331, 0, 0.9879]]}}, "notes_on_the_results": {"notes": ["The PdSn₂ in the mixture lies 7 meV per atom below a measured form, which is in space group I4_1/acd (COD 1536200).", "No lower state came from starting with parallel spins."]}, "run_times": {"relaxation_and_ground_state": ["The learned potential PET-MAD, first guess at the structure, which DFT may not use (10 atoms): 13 s on 4 vCPUs (Intel Xeon).", "r²SCAN single point, 2 runs (10 atoms): 17 s (162 k-points, light settings) and 19 s (50 k-points, spin-polarised) on 4 vCPUs (AMD EPYC).", "r²SCAN single point, 3 runs (10 atoms): from 7 s (162 k-points, spin-polarised, light settings) to 13 s (480 k-points) on 16 vCPUs (AMD EPYC), summing to 29 s.", "r²SCAN relaxation, 2 runs (10 atoms, 5 steps): 12 s (192 k-points) and 22 s (480 k-points) on 16 vCPUs (AMD EPYC).", "r²SCAN single point with band energies (10 atoms, 216 k-points, bands at 316 k-points): 15 s on 16 vCPUs (AMD EPYC).", "r²SCAN single point with density of states (10 atoms, 135 k-points, 1,080-point k-mesh for the density of states): 12 s on 16 vCPUs (Intel Xeon).", "r²SCAN+SOC single point with density of states (10 atoms, 135 k-points, 1,080-point k-mesh for the density of states): 56 s on 16 vCPUs (AMD EPYC).", "Together these used 42 vCPU-minutes."]}}